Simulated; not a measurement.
{"formula": "LiCoGe", "space_group": "P4/nmm", "property": "band gap", "method": {"name": "HSE06, without phonons or spin–orbit coupling", "program": "dft", "known_error": "In our tests HSE06 closed several narrow gaps, of up to 0.3 eV, and an optical one of 0.75 eV. A zero can also be false where the real crystal has a lower symmetry."}, "structure": {"origin_choice": 2, "cell": {"a": 3.783, "c": 6.124}, "sites": [["Li", "2c", 0.25, 0.25, 0.3303], ["Co", "2a", 0.75, 0.25, 0], ["Ge", "2c", 0.25, 0.25, 0.7854]], "relaxed_in": "r²SCAN", "starting_structure": "a calculated one from the Alexandria database"}, "values": {"band_gap_eV": 0.0}, "ground_state": {"method": "r²SCAN", "program": "dft", "energy_above_hull_meV_per_atom": 0, "band_gap_eV": 0.0, "magnetic_order": "none"}, "run_times": {"this_property": ["HSE06 single point with band energies (6 atoms, 245 k-points, bands at 6 k-points): 15 s on 16 vCPUs (Intel Xeon)."]}}